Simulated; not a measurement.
{"formula": "Cs3Rb4Au5O2", "space_group": "Immm", "property": "Bader charges", "method": {"name": "r²SCAN, with Bader's analysis of the density", "program": "our DFT code", "known_error": "In our tests on over 100 crystals, our DFT code's and VASP's mean charges of an element differed by 0.01 e in the median, and by about 0.3 e at most, in perchlorates, where our DFT code's match a calculation with all the electrons."}, "notes": ["Sites are numbered by element in the order of the structure's list, and are given only where an element's atoms differ by 0.05 e or more.", "A Bader charge is not an oxidation state: in a salt it's usually smaller, and in an alloy it also counts how the atoms share the space.", "Our own script averages the atoms' charges, and gives any maximum of the density on a bond between two like atoms of a non-metal or metalloid to those atoms.", "The values leave out spin–orbit coupling.", "The remaining notes are on the crystal's structure and ground state.", "In an intermetallic compound, boride, carbide or silicide of a transition metal, the gap in r²SCAN can be too wide as well as too narrow."], "structure": {"cell": {"a": 5.938, "b": 9.626, "c": 16.432}, "sites": [["Cs", "2a", 0, 0, 0], ["Cs", "4h", 0, 0.2105, 0.5], ["Rb", "8l", 0, 0.2863, 0.1685], ["Au", "2d", 0.5, 0, 0.5], ["Au", "4i", 0, 0, 0.2982], ["Au", "4j", 0.5, 0, 0.1554], ["O", "4g", 0, 0.2914, 0]], "relaxed_in": "r²SCAN", "starting_structure": "a calculated one, made by putting other elements into a structure from the Materials Project or the Crystallography Open Database and relaxing it with the learned potential PET-OMat"}, "values": {"mean_charges_e": {"Cs": 0.78, "Rb": 0.8, "Au": -0.61, "O": -1.24}, "charges_of_unlike_sites_e": {"Au1": 0.11, "Au2": -0.78, "Au3": -0.79}, "mean_basin_volumes_Å3": {"Cs": 36.3, "Rb": 28.3, "Au": 43.1, "O": 15.9}}, "ground_state": {"method": "r²SCAN", "program": "our DFT code", "energy_above_hull_meV_per_atom": 22, "magnetic_order": "none"}, "run_times": {"this_property": ["Our DFT code, r²SCAN single point with Bader charges (14 atoms, 96 k-points): 44 s on 4 vCPUs (Intel Xeon)."]}}